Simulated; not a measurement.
{"formula": "Ti3Sb2(PO4)6", "space_group": "R3", "property": "band gap under pressure", "method": {"name": "r²SCAN, from cells of slightly less and more volume with the shape and atoms relaxed, at 0 K", "program": "dft", "known_error": "In our tests of r²SCAN on nine mostly stiff crystals without moments, the gap's dE/d ln V was on average 1.0 eV from the measured one and its dE/dP 7 meV per GPa, though a soft crystal's error per GPa can be many times that."}, "notes": ["The slopes leave out spin–orbit coupling, which can change them.", "The remaining notes are on the crystal's structure and ground state.", "The gap in r²SCAN is typically 20 to 30% too narrow, by our tests."], "caution": "Some of these results are doubtful; see the notes after them.", "structure": {"cell": {"a": 8.397, "c": 22.856}, "sites": [["Ti", "3a", 0, 0, 0], ["Ti", "3a", 0, 0, 0.2061], ["Ti", "3a", 0, 0, 0.5248], ["Sb", "3a", 0, 0, 0.375], ["Sb", "3a", 0, 0, 0.8193], ["P", "9b", 0.0156, 0.7243, 0.1049], ["P", "9b", 0.0245, 0.3357, 0.2802], ["O", "9b", -0.0131, 0.1787, 0.5645], ["O", "9b", -0.0706, 0.1459, 0.2508], ["O", "9b", 0.0519, 0.833, 0.0491], ["O", "9b", 0.0504, 0.8428, 0.158], ["O", "9b", 0.0718, 0.8494, 0.7714], ["O", "9b", 0.1202, 0.3326, 0.3348], ["O", "9b", 0.1817, 0.4566, 0.621], ["O", "9b", 0.1537, 0.6505, 0.1114]], "relaxed_in": "r²SCAN", "starting_structure": "a calculated one from the Materials Project"}, "values": {"gap_slope_with_pressure_meV_per_GPa": 36.0, "gap_slope_with_log_volume_eV": -1.78, "least_direct_gap_slope_with_log_volume_eV": -1.47, "hydrostatic_bulk_modulus_GPa": 49.4}, "ground_state": {"method": "r²SCAN", "program": "dft", "energy_above_hull_meV_per_atom": 70, "band_gap_eV": 2.77, "band_gap_with_spin_orbit_eV": 2.76, "magnetic_order": "none"}, "notes_on_the_results": {"notes": ["With 2% less and more volume (steps of 0.02 in ln V), and the shape and atoms relaxed, the pressure changes by +1.03 and −0.94 GPa, which is a bulk modulus of 49.4 GPa. Each 1% of volume changes a by 0.39% and c by 0.22%.", "The r²SCAN gap changes by +35 meV when squeezed and by −36 meV when stretched, so dE/d ln V is −1.78 eV and dE/dP is 36.0 meV per GPa.", "The least direct gap changes by +28 meV when squeezed and by −30 meV when stretched, so its dE/d ln V is −1.47 eV and its dE/dP is 29.7 meV per GPa.", "Its elastic constants didn't settle whether the structure is mechanically stable, and these results are for it with its symmetry kept.", "The remaining notes are on the crystal's structure and ground state.", "The crystal's relaxation moved far from the starting structure."]}, "run_times": {"this_property": ["r²SCAN relaxation in a fixed cell, 7 runs (35 atoms, 98 k-points): from 48 s (5 steps) to 1.7 min (8 steps) on 16 vCPUs (Intel Xeon), summing to 7.8 min.", "r²SCAN single point with band energies, 3 runs (35 atoms, 25 k-points, bands at 31 k-points): 24 to 33 s each on 16 vCPUs (Intel Xeon), summing to 84 s.", "Together these used 2.5 vCPU-hours."]}}